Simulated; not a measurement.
{"formula": "Ge7Si25", "space_group": "P1", "property": "electronic permittivity and Born charges", "method": {"name": "HSE06 perturbation theory, with the ions held, on the structure from r²SCAN", "program": "dft", "known_error": "In our tests of HSE06 on 19 crystals without moments, the electronic permittivity was typically 2% from the measured one, and at worst 35% too low."}, "notes": ["Those differ slightly, which adds to the error of any difference between the runs, and can by itself fail a check.", "The structure's stability wasn't tested in HSE06."], "caution": "Some of these results are doubtful; see the notes after them.", "structure": {"cell": {"a": 6.721, "b": 6.722, "c": 15.523, "alpha": 90, "beta": 90, "gamma": 70.53}, "sites": [["Ge", "1a", 0, 0, 0], ["Ge", "1a", 0.0003, 0.5004, 0.1248], ["Ge", "1a", 0.3725, 0.873, 0.7513], ["Ge", "1a", 0.3789, 0.8723, 0.2521], ["Ge", "1a", 0.8712, 0.3775, 0.2544], ["Ge", "1a", 0.8729, 0.3722, 0.751], ["Ge", "1a", 0.9951, 0.9949, 0.2534], ["Si", "1a", -0.0001, 0.4999, 0.3804], ["Si", "1a", -0.0005, 0.4994, 0.625], ["Si", "1a", -0.0003, 0.4998, 0.8767], ["Si", "1a", 0.3733, 0.3736, 0.3782], ["Si", "1a", 0.373, 0.3732, 0.6259], ["Si", "1a", 0.3732, 0.3735, 0.8771], ["Si", "1a", 0.3729, 0.8734, 0.5022], ["Si", "1a", 0.3786, 0.8727, 0.0012], ["Si", "1a", 0.3792, 0.3729, 0.1258], ["Si", "1a", 0.4953, 0.4953, 0.2525], ["Si", "1a", 0.4949, 0.4948, 0.7514], ["Si", "1a", 0.5003, 0.0002, 0.1249], ["Si", "1a", 0.4998, -0.0002, 0.3795], ["Si", "1a", 0.4995, -0.0004, 0.625], ["Si", "1a", 0.4999, -0.0003, 0.8775], ["Si", "1a", 0.5, 0.4998, 0.0009], ["Si", "1a", 0.4995, 0.4995, 0.5021], ["Si", "1a", 0.8705, 0.8768, 0.1257], ["Si", "1a", 0.8716, 0.3773, 0.9991], ["Si", "1a", 0.8722, 0.8719, 0.3808], ["Si", "1a", 0.8722, 0.8718, 0.8747], ["Si", "1a", 0.8733, 0.3726, 0.5026], ["Si", "1a", 0.8728, 0.8726, 0.6259], ["Si", "1a", 0.9948, 0.9947, 0.7506], ["Si", "1a", 0.9995, 0.9994, 0.503]], "relaxed_in": "r²SCAN", "starting_structure": "a calculated one from the Open Quantum Materials Database"}, "values": {"electronic_permittivity": null, "refractive_index": null, "principal_refractive_indices": null, "birefringence": null, "reflectance_below_the_gap": null, "electronic_polarisability_Å3_per_formula_unit": null, "electronic_permittivity_tensor": null, "born_charges_e": null}, "ground_state": {"method": "r²SCAN", "program": "dft", "energy_above_hull_meV_per_atom": 6, "magnetic_order": "none"}, "notes_on_the_results": {"notes": ["The numbers that follow are only as calculated, and are too unsure to count as results. The response to a field didn't converge with the k-points of our usual mesh, and no finer one was run.", "Electronic permittivity ε∞, with the ions held: principal values of 11.16, 11.18 and 11.19, with a mean of 11.18. Well below the gap and above the vibrations, the mean gives a refractive index of 3.344, and the birefringence is 0.004.", "Born charges in e, as means over directions, with their range over an element's sites: Ge +0.04 to +0.11, Si −0.06 to +0.04.", "Where the gap without exact exchange is narrow or closed, as it is here, HSE06's electronic permittivity can be far off.", "The remaining notes are on the crystal's structure and ground state.", "At its size, the gap in r²SCAN is typically 20 to 40% too narrow, by our tests, and can be under half the real one."]}, "run_times": {"this_property": ["HSE06 single point (32 atoms, 16 k-points): 95 s on 16 vCPUs (Intel Xeon).", "HSE06 DFPT permittivity and Born charges with their ground state (32 atoms, 16 k-points): 51 min on 32 vCPUs (Intel Xeon).", "r²SCAN DFPT permittivity and Born charges with their ground state (32 atoms, 16 k-points): 3.3 min on 16 vCPUs (Intel Xeon).", "r²SCAN DFPT permittivity and Born charges with their ground state (32 atoms, 32 k-points, 147-point k-mesh for the density and further k-points of its own for the field's response): 19 min on 16 vCPUs (AMD EPYC).", "Together these used 34 vCPU-hours."]}}